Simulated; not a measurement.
{"formula": "Au3In", "space_group": "Pmmn", "property": "surface energy and work function", "of": {"face": "(0 1 0)", "terminations": ["AuIn, with 2 Au at 1.50 Å beneath it as cut", "2 Au, with AuIn at 1.50 Å beneath it as cut"]}, "method": {"name": "r²SCAN on a slab", "program": "dft", "known_error": "In our r²SCAN tests, work functions were 0.2 eV too low on average and up to 0.7 (37 faces of 16 crystals), and five elements' mean surface energies within 21% of measurement; compounds' are untested."}, "notes": ["The surface stress is rough: in our test on one face of a metal, it went from 0.8 to 1.9 N/m with the mesh and the thickness.", "The cut breaks 24.5 Au–Au (2.94 to 3.02 Å) and 24.5 Au–In (2.92 to 3.02 Å) bonds per nm², for the two new faces together.", "The slab's two sides differ, so its energy and stress are their means, and any pair of numbers is in the order of the terminations.", "The slab is bare and stoichiometric. A learned potential (PET-OMat) chose its cut and starting positions, from which r²SCAN relaxed it, with its middle held. A reconstruction may have been missed, and no other thickness was tried.", "The values leave out spin–orbit coupling."], "caution": "Some of these results are doubtful; see the notes after them.", "structure": {"origin_choice": 2, "cell": {"a": 4.729, "b": 6.001, "c": 5.186}, "sites": [["Au", "2a", 0.25, 0.25, 0.1626], ["Au", "4e", 0.25, 0.0017, 0.6658], ["In", "2b", 0.25, 0.75, 0.1702]], "relaxed_in": "r²SCAN", "starting_structure": "a measured one from the Crystallography Open Database", "slab": {"atoms": 24, "thickness_A": 18.0, "surface_cell": {"a": 4.73, "b": 5.19, "gamma": 90.0}}}, "values": {"mean_surface_energy_J_per_m2": 0.77, "work_function_eV": [4.32, 5.15], "mean_tensile_surface_stress_averaged_over_directions_N_per_m": -0.2, "outer_atoms_move_out_from_slab_middle_A": [{"Au": -0.16, "In": 0.17}, {"Au": -0.14}]}, "ground_state": {"method": "r²SCAN", "program": "dft", "energy_above_hull_meV_per_atom": 1, "magnetic_order": "none"}, "notes_on_the_results": {"notes": ["Relaxing moves Au atoms by up to 1.0 Å, so the values are of a face that has rearranged, and may no longer end as it was cut.", "Another cut of this face gives 0.67 J/m².", "Another cut of this face gives 0.72 J/m².", "The remaining notes are on the crystal's structure and ground state.", "Learned potentials relaxed some other structures of this formula and put them higher, and DFT didn't calculate them, so one may still be lower."]}, "run_times": {"this_property": ["The learned potential PET-OMat, first guess at the structure, which DFT may not use (8 atoms): 9 s on 4 vCPUs (AMD EPYC).", "The learned potential PET-OMat, screening and relaxations of candidate slabs, 3 runs (at most 112 atoms): from 23 s (1 face) to 3.9 min (12 faces) on 16 vCPUs (AMD EPYC), summing to 6.5 min.", "r²SCAN relaxation in a fixed cell, 6 runs (cell with vacuum): from 87 s (24 atoms, 42 k-points, 4 steps) to 39 min (48 atoms, 32 k-points, 7 steps) on 16 vCPUs (AMD EPYC), summing to 63 min.", "r²SCAN single point, 10 runs: from 11 s (8 atoms, 1,404 k-points) to 5.3 min (48 atoms, 72 k-points, cell with vacuum) on 16 vCPUs, summing to 15 min.", "Together these used 22 vCPU-hours.", "These runs were for 6 cuts of its faces together."]}}